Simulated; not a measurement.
{"material": "Ruddlesden–Popper Sr₂TiO₄ with 1 La for Sr and 1 Sc for Ti in 4 formula units, in the lowest arrangement found, stress-free", "wanted": "its permittivity, soft modes and gap, as a capacitor's dielectric", "series": ["Ruddlesden–Popper Sr₂TiO₄ with 1 La for Sr and 1 M for Ti in 4 formula units, in the lowest arrangement found, stress-free: M changes", "Ruddlesden–Popper Sr₂TiO₄ with 1 La for Sr in 4 formula units, made neutral, in the lowest arrangement found, stress-free: what makes it neutral changes", "Ruddlesden–Popper Sr₂TiO₄ with n times 1 La for Sr and 1 Sc for Ti, in the lowest arrangement found, stress-free: the share changes"], "method": "Plane-wave PAW DFT in VASP 6.6.1 (a patched build, r10), at 0 K and without spin, in a neutral periodic cell, Sr₇LaTi₃ScO₁₆. It has a cutoff of 600 eV, mostly the GW potentials, a correction for Pulay stress, and 8 k-points, moved a quarter of a step off Γ. The learned potential PET-MAD relaxed all 3 distinct arrangements of the added and missing atoms. It then searched for distortions from 40 shaken starts, and PBEsol relaxed its lowest minimum. As the cell repeats, its added La and Sc atoms form endless rows of sites under 4 Å apart. Each functional relaxed the atoms and the lattice itself, and went on downhill wherever a vibration at Γ was unstable, alone or with a strain, whose stiffness was taken from the learned potential. So only distortions with this cell's period were tried. Force constants are by central differences: along all 81 directions in PBEsol, and along the soft and polar ones (19 in r²SCAN+rVV10 and 19 in the LDA) in the others, with PBEsol's between the rest. Optical permittivities and Born charges are by perturbation theory, which VASP doesn't have for meta-GGAs. So each permittivity that is labelled r²SCAN+rVV10 has that functional's structure and forces, but PBEsol's optical part and Born charges on that structure. For fields of 1 MV/cm, the atoms are relaxed at fixed strain under the field's forces on their zero-field Born charges, with the symmetry that the field leaves. Gaps are on a finer mesh through Γ. A hybrid's is for the r²SCAN+rVV10 structure, as PBEsol's gap there plus the hybrid's change from it on a coarse mesh. The dielectric-dependent hybrid is PBE0 with its share of exact exchange set to 1 over PBEsol's mean optical permittivity there.", "definitions": "Permittivities are relative and at fixed strain, for one domain with classical ions at 0 K, and have no part from moving walls, hopping defects or carriers. a, b and c are the conventional axes of the ideal Ruddlesden–Popper structure, as this cell deforms them. Where it shears them, values along a, b and c are along the three perpendicular directions that lie nearest to them. A mean is a third of the trace. A numerical range is for every force constant being 0.1 eV/Å² stiffer or softer, and a permittivity is given as over a value where a direction that carries a dipole is too flat to resolve. The permittivity between two fields is the change in electric displacement over the change in field, each applied to the relaxed cell. An axis's soft mode is the lowest transverse vibration that gives at least a tenth of the ions' permittivity along it, or else the one that gives most. Where several give about a tenth, a slight change in the forces can change which that is. A negative frequency is an imaginary one. A polar distortion is one that allows a polarisation which the ions on their ideal sites wouldn't, and may be only a dopant's off-centring. Shifts are from the nearest ideal sites, less the anions' mean shift. Their polarisation has no part from the electrons, and includes that of the atoms that move around a dopant or vacancy, which isn't ferroelectricity. Space groups hold within 0.012 Å, and coordinations are Hoppe's effective ones. A cell's framework is the bonds of the cations on Ti's sites, up to 1.3 times each one's mean length. The cell counts as its phase while it keeps most of the ideal framework's bonds, gains few others, and keeps roughly its shape, so it may be tilted, distorted, or rebuilt around a dopant.", "known_errors": ["Against measurements, where the first method is judged by marks that were set beforehand. In these checks alone, a cell with any polar distortion counts as having a 1/ε of 0, since none of the measured crystals is ferroelectric.", "1/ε of titanates and KTaO₃ at room temperature, in r²SCAN+rVV10, PBEsol and the LDA: 5 values are off by a mean 46%, 61% and 32%, or with signs −43%, −61% and −12% (mark 20%). That misses. Scored again afterwards, with each polar cell's own permittivity: 5 values are off by a mean 36%, 42% and 32%, or with signs −33%, −41% and −12%.", "1/ε of rutile, titanates and BaZrO₃ under 50 K, in r²SCAN+rVV10, PBEsol and the LDA: 6 values are off by a mean 32%, 49% and 31%, or with signs −27%, −49% and −2.7% (mark 20%). That misses.", "1/ε between undoped oxides or their axes, in r²SCAN+rVV10, PBEsol and the LDA: 20 changes are off by 23%, 24% and 26% of their mean size (mark 50%); the sign is right in 20, 20 and 20 of 20 (mark 80%). That passes. Scored again afterwards, with each polar cell's own permittivity: 20 changes are off by 24%, 26% and 26% of their mean size; the sign is right in 20, 19 and 20 of 20.", "1/ε with doping or alloying, in rutile, perovskites and MgO, where Al in rutile has only a sign, in r²SCAN+rVV10, PBEsol and the LDA: 7 changes are off by 132%, 122% and 136% of their mean size (mark 50%); the sign is right in 8, 5 and 7 of 10 (mark 80%). That misses. Scored again afterwards, with each polar cell's own permittivity: 7 changes are off by 62%, 72% and 63% of their mean size; the sign is right in 8, 6 and 7 of 10.", "Whether a crystal, alloy or strained film is ferroelectric when cold, in r²SCAN+rVV10, PBEsol and the LDA: it's right in 17, 15 and 17 of 19 (mark 80%). That passes.", "SrTiO₃'s permittivity between ±1 MV/cm at room temperature, from a fit that is probably extrapolated, and which of two directions in rutile a field lowers more, in r²SCAN+rVV10, PBEsol and the LDA: 1 value is off by 39%, 54% and 17%, or with signs 39%, 54% and 17% (mark 30%); the sign is right in 1, 1 and 1 of 1 (mark 100%). That misses.", "Undoped oxides' soft modes at room temperature, in r²SCAN+rVV10, PBEsol and the LDA: 11 values are off by a mean 17%, 27% and 15%, or with signs −14%, −27% and −9% (mark 15%). That misses.", "Undoped oxides' lattice constants at room temperature, in r²SCAN+rVV10, PBEsol and the LDA: 12 values are off by a mean 0.2%, 0.3% and 1.2%, or with signs −0.2%, −0.3% and −1.2% (mark 0.5%). That passes.", "Undoped oxides' optical permittivity, which for the first method is PBEsol's on its structure, in r²SCAN+rVV10, PBEsol and the LDA: 7 values are off by a mean 15%, 16% and 15%, or with signs 15%, 16% and 15% (mark 10%). That misses.", "Undoped oxides' gaps, mostly optical ones, in HSE06, the dielectric-dependent hybrid, r²SCAN+rVV10, PBEsol and the LDA: 18 values are off by a mean 8%, 6%, 29%, 42% and 40%, or with signs −2.6%, 3.0%, −29%, −42% and −40% (mark 10%); 11 changes are off by 38%, 20%, 38%, 48% and 43% of their mean size (mark 50%); the sign is right in 10, 11, 10, 9 and 10 of 11 (mark 80%). That passes.", "A ferroelectric cell's permittivity is that of one frozen domain. So a dopant or strain that makes it more polar can lower it here, and yet raise it at room temperature, by bringing the Curie point nearer. No such permittivity has a check against measurements.", "A finer k-mesh moved a soft mode's force constant by up to 0.1 eV/Å² in rutile, anatase and SrTiO₃, which is about 3% of a permittivity of 100, and 30% of one of 1,000. Equivalent axes can differ by as much. Four cases were repeated whole on finer meshes, which moved their gaps by under 1%.", "In the first 63 repeats in Quantum ESPRESSO, with other potentials, PBEsol's 1/ε differed by a median 3%. Soft crystals differed more: KTaO₃'s permittivity was about 330 here and 2,500 there, and BaO's 109 and 75.", "A doped cell is one arrangement, and not an average over them. So the arrangement, and the cell's shape, can decide the sign of a change, and of a trend with the share.", "The learned potential slightly favours polar forms. Of the first 135 cells that were searched again from another seed, two ended lower, by 1 and 4 meV per formula unit. "], "doubts": ["Some of these results are doubtful; see the notes after them."], "static_permittivity_along_a_b_c": {"r²SCAN+rVV10": [65.1, 68.4, 20.9], "PBEsol": [80.8, 96.0, 21.8], "LDA": [58.4, 63.3, 20.2]}, "mean_static_permittivity": {"r²SCAN+rVV10": 51.5, "PBEsol": 66.2, "LDA": 47.3}, "optical_permittivity_along_a_b_c": {"PBEsol on the r²SCAN+rVV10 structure": [4.94, 4.97, 4.75], "PBEsol": [4.92, 4.95, 4.74], "LDA": [4.95, 4.97, 4.76]}, "along b (the most polarisable axis in PBEsol)": {"static_permittivity's_numerical_range": {"r²SCAN+rVV10": [65.0, 72.4], "PBEsol": [88.2, 106], "LDA": [60.2, 67.0]}, "permittivity_between_fields_of_±1_MV_per_cm": {"r²SCAN+rVV10": 61.1, "PBEsol": 73.1, "LDA": 58.2}, "polarisation_gained_in_each_field_uC_per_cm2": {"r²SCAN+rVV10": [5.24, 5.41], "PBEsol": [6.29, 6.48], "LDA": [5.07, 5.05]}, "energy_stored_in_each_field_J_per_cm3": {"r²SCAN+rVV10": [2.47, 2.56], "PBEsol": [2.78, 2.86], "LDA": [2.43, 2.4]}}, "soft_mode_along_a_b_c_per_cm": {"r²SCAN+rVV10": [137, 134, 217], "PBEsol": [67, 65, 210], "LDA": [137, 70, 218]}, "its_share_of_the_ions'_permittivity": {"r²SCAN+rVV10": [0.5, 0.5, 0.12], "PBEsol": [0.16, 0.22, 0.17], "LDA": [0.43, 0.12, 0.13]}, "the_cell's_lowest_and_highest_optical_vibration_per_cm": {"PBEsol": [65, 808]}, "gap_eV": {"r²SCAN+rVV10": 2.3, "PBEsol": 1.87, "LDA": 1.83, "HSE06": 3.43, "dielectric-dependent hybrid": 3.75}, "dielectric-dependent_hybrid's_share_of_exact_exchange": 0.205, "space_group": {"r²SCAN+rVV10": "P1, with a polar distortion", "PBEsol": "P1, with a polar distortion", "LDA": "P1, with a polar distortion"}, "a_b_c_A": {"r²SCAN+rVV10": [3.909, 3.914, 12.596], "PBEsol": [3.909, 3.915, 12.515], "LDA": [3.87, 3.876, 12.394]}, "angles_deg": {"r²SCAN+rVV10": [90.2, 90.0, 89.8], "PBEsol": [90.2, 90.0, 89.8], "LDA": [90.2, 90.0, 89.8]}, "volume_per_formula_unit_A3": {"r²SCAN+rVV10": 96.35, "PBEsol": 95.74, "LDA": 92.96}, "mean_polar_shift_of_Ti_along_a_b_c_A": {"r²SCAN+rVV10": [-0.001, 0.013, 0.024], "PBEsol": [-0.003, 0.014, 0.027], "LDA": [-0.003, 0.012, 0.027]}, "polarisation_of_the_ions'_shifts_by_formal_charges_uC_per_cm2": {"r²SCAN+rVV10": 3.9, "PBEsol": 4.3, "LDA": 4.1}, "mean_angle_at_the_anions_that_join_octahedra_deg": {"r²SCAN+rVV10": 173.8, "PBEsol": 173.0, "LDA": 173.5}, "what_explains_them_in_r²SCAN+rVV10": {"by_element": {"Sr": {"mean_bond_A": 2.664, "shortest_bond_A": 2.388, "coordination": 8.4, "largest_shift_A": 0.07, "mean_PBEsol_born_charge_along_a_b_c_e": [2.37, 2.37, 2.7]}, "La": {"mean_bond_A": 2.544, "shortest_bond_A": 2.407, "coordination": 7.1, "largest_shift_A": 0.15, "mean_PBEsol_born_charge_along_a_b_c_e": [3.86, 3.99, 4.49]}, "Ti": {"mean_bond_A": 1.951, "shortest_bond_A": 1.897, "coordination": 5.8, "largest_shift_A": 0.07, "mean_PBEsol_born_charge_along_a_b_c_e": [6.6, 6.65, 5.02]}, "Sc": {"mean_bond_A": 2.049, "shortest_bond_A": 2.017, "coordination": 5.9, "largest_shift_A": 0.06, "mean_PBEsol_born_charge_along_a_b_c_e": [4.72, 4.9, 3.71]}, "O": {"largest_shift_A": 0.29, "mean_PBEsol_born_charge_along_a_b_c_e": [-2.81, -2.84, -2.63]}}, "framework's_bonds": {"ideal": 24, "lost": 0, "new": 0}, "valence_edge": {"over_the_mean_potential_at_the_oxygen_cores_eV": 121.75, "elements'_shares": {"O": 0.95}}, "conduction_edge": {"over_the_mean_potential_at_the_oxygen_cores_eV": 124.05, "elements'_shares": {"Ti": 0.95}}}, "changes": {"from": "Ruddlesden–Popper Sr₂TiO₄, stress-free", "1000 over the mean static permittivity": {"r²SCAN+rVV10": 0.6, "PBEsol": -0.3, "LDA": 1.6, "methods_agree_on_the_sign": "too close to tell"}, "the permittivity between fields of ±1 MV/cm along the most polarisable axis": {"r²SCAN+rVV10": -6.3, "PBEsol": -9.0, "LDA": -7.6, "methods_agree_on_the_sign": "yes"}, "the gap, in eV": {"r²SCAN+rVV10": -0.13, "PBEsol": -0.13, "LDA": -0.16, "HSE06": -0.12, "dielectric-dependent hybrid": -0.07, "methods_agree_on_the_sign": "yes"}}, "r²SCAN+rVV10_structure": {"cell_A": [[3.916, 3.92, -0.005], [3.903, -3.907, 0.005], [0.0, 0.017, -12.596]], "fractional_positions": {"Sr": "0.0005 0.5002 0.1437; 0.9994 0.4980 0.8562; 0.4990 0.9998 0.1429; 0.5024 0.0001 0.8576; 0.9954 0.0032 0.3526; 0.4986 0.5007 0.6463; 0.5005 0.4998 0.3527", "La": "0.0195 0.9841 0.6457", "Ti": "0.0001 0.4986 0.4951; 0.0005 0.9993 0.0024; 0.5003 0.4996 0.9986", "Sc": "0.5026 0.0007 0.4965", "O": "0.0159 0.5323 0.6645; 0.9843 0.4865 0.3401; 0.2554 0.2708 0.5023; 0.0071 0.9946 0.1552; 0.9909 0.0054 0.8361; 0.4575 0.9881 0.6687; 0.5177 0.0146 0.3323; 0.2486 0.2488 0.9984; 0.2271 0.7587 0.4927; 0.2484 0.7502 0.9953; 0.7790 0.2373 0.5166; 0.7456 0.7298 0.5043; 0.4912 0.5063 0.1558; 0.5089 0.4933 0.8445; 0.7519 0.7500 0.9998; 0.7517 0.2492 0.0030"}}, "notes_on_the_results": {"doubts": ["In r²SCAN+rVV10, PBEsol and the LDA the cell is polar, so its permittivity may be a frozen ferroelectric's, and far from that at room temperature."]}, "run_times": ["a search with the learned potential PET-MAD (28 atoms): 137 s on 16 vCPUs (AMD EPYC).", "PBEsol relaxation in VASP, 2 runs (28 atoms): 232 to 290 s each on 16 vCPUs (Intel Xeon).", "PBEsol forces on displaced atoms in VASP, 9 runs (28 atoms): 1,493 to 2,021 s each on 16 vCPUs (AMD EPYC).", "r²SCAN+rVV10 relaxation in VASP, 2 runs (28 atoms): 848 to 1,313 s each on 16 vCPUs (AMD EPYC, Intel Xeon).", "PBEsol permittivity and Born charges by perturbation theory in VASP, 2 runs (28 atoms): 1,290 to 1,481 s each on 16 vCPUs (AMD EPYC, Intel Xeon).", "r²SCAN+rVV10 forces on displaced atoms in VASP, 7 runs (28 atoms): 778 to 1,383 s each on 16 vCPUs (AMD EPYC).", "r²SCAN+rVV10 relaxation under constant forces in VASP, 3 runs (28 atoms): 724 to 1,233 s each on 16 vCPUs (AMD EPYC, Intel Xeon).", "r²SCAN+rVV10 levels on a fine mesh in VASP (28 atoms): 455 s on 16 vCPUs (Intel Xeon).", "PBEsol relaxation under constant forces in VASP, 2 runs (28 atoms): 361 to 457 s each on 16 vCPUs (AMD EPYC, Intel Xeon).", "PBEsol levels on a fine mesh in VASP, 2 runs (28 atoms): 359 to 378 s each on 16 vCPUs (AMD EPYC).", "LDA relaxation in VASP (28 atoms): 442 s on 16 vCPUs (AMD EPYC).", "LDA forces on displaced atoms in VASP, 4 runs (28 atoms): 123 to 1,447 s each on 16 vCPUs (AMD EPYC, Intel Xeon).", "LDA permittivity and Born charges by perturbation theory in VASP (28 atoms): 1,111 s on 16 vCPUs (AMD EPYC).", "LDA relaxation under constant forces in VASP, 2 runs (28 atoms): 251 to 484 s each on 16 vCPUs (AMD EPYC, Intel Xeon).", "LDA levels on a fine mesh in VASP (28 atoms): 239 s on 16 vCPUs (AMD EPYC).", "HSE06 single point in VASP (28 atoms): 1,233 s on 32 vCPUs (AMD EPYC).", "dielectric-dependent hybrid single point in VASP (28 atoms): 996 s on 32 vCPUs (Intel Xeon)."]}